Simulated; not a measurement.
{"formula": "K2TiO3", "space_group": "Cmcm", "property": "elastic stiffness", "method": {"name": "r²SCAN, from the stresses under strains of about 1% with the atoms relaxed, at 0 K", "program": "dft", "known_error": "In our tests of r²SCAN on semiconductors and insulators without moments, the bulk modulus was typically 6% from the measured one (167 crystals), and the shear modulus 4%, mostly too high (57)."}, "notes": ["The constants are the independent ones, in Voigt's notation, with x along a and y in the plane of a and b.", "The first three moduli are a polycrystal's, as Hill's means of Reuss's and Voigt's bounds, and they give the sound speeds and the Debye temperature. The hydrostatic bulk modulus is a single crystal's, in the limit of zero pressure. The minimum conductivity is Cahill's estimate of what vibrations alone would carry in the same solid fully disordered, at high temperature, and isn't the crystal's.", "An elastically stable crystal can still have unstable vibrations.", "The remaining notes are on the crystal's structure and ground state.", "In a wide-gap oxide of Ti, V, Nb, Ta, Mo or W, the gap in r²SCAN is typically 0 to 15% below the measured edge of absorption, by our tests."], "caution": "Some of these results are doubtful; see the notes after them.", "structure": {"cell": {"a": 10.029, "b": 6.955, "c": 5.446}, "sites": [["K", "8g", 0.1624, 0.1482, 0.25], ["Ti", "4c", 0, 0.5852, 0.25], ["O", "4c", 0, 0.8379, 0.25], ["O", "8e", 0.3737, 0, 0]], "relaxed_in": "r²SCAN", "starting_structure": "a calculated one from the Materials Project"}, "values": {"bulk_modulus_GPa": 61.6, "shear_modulus_GPa": 28.0, "young_modulus_GPa": 73.0, "poisson_ratio": 0.3, "elastically_stable": true, "elastic_constants_GPa": {"C11": 101, "C12": 40.7, "C13": 15.8, "C22": 97.6, "C23": 40.8, "C33": 171, "C44": 37.3, "C55": 10.6, "C66": 24.7}, "density_g_per_cm3": 3.04, "hydrostatic_bulk_modulus_GPa": 60.4, "bulk_modulus_bounds_GPa": [60.4, 62.7], "shear_modulus_bounds_GPa": [23.3, 32.7], "universal_anisotropy_index": 2.0, "bulk_over_shear_modulus": 2.2, "young_moduli_along_x_y_z_GPa": [83.8, 74.2, 154], "linear_compressibilities_along_x_y_z_per_TPa": [7.01, 5.72, 3.83], "longitudinal_sound_speed_km_per_s": 5.7, "transverse_sound_speed_km_per_s": 3.03, "mean_sound_speed_km_per_s": 3.39, "debye_temperature_K": 402, "minimum_lattice_thermal_conductivity_W_per_m_K": 1.0}, "measured": ["Measured: density 3.1 g/cm³.", "Measured: density 3.1 g/cm³ (orthorhombic, 298 K)."], "ground_state": {"method": "r²SCAN", "program": "dft", "energy_above_hull_meV_per_atom": 0, "magnetic_order": "none"}, "notes_on_the_results": {"notes": ["The crystal is so anisotropic that its polycrystal's shear modulus, and what follows from that, is only a rough guide."]}, "run_times": {"this_property": ["r²SCAN relaxation in a fixed cell for the elastic constants, 6 runs (12 atoms, 90 k-points, 5 steps): 10 to 24 s each on 16 vCPUs (AMD EPYC), summing to 86 s.", "r²SCAN relaxation in a fixed cell for the elastic constants (12 atoms, 90 k-points, 2 steps): 37 s on 4 vCPUs (AMD EPYC).", "Together these used 25 vCPU-minutes."]}}